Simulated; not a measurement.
{"formula": "Pb7Bi4Se13", "space_group": "C2/m", "property": "relaxed structure and ground state", "method": {"name": "SCAN", "program": "VASP 6.6.1", "in_general": "The crystal is relaxed with density functional theory in VASP, a plane-wave PAW code, using SCAN, a meta-GGA functional, with spin. DFT starts from a learned potential's guess (PET-MAD or PET-OMat) where that lies near the starting structure, and from the starting structure too where the guess goes far. A few collinear magnetic orders are tried wherever a moment survives, and the relaxation keeps the starting symmetry unless such an order lowers it. All this is at 0 K, for perfectly ordered crystals, without zero-point energy, spin–orbit coupling, a Hubbard U or long-range dispersion forces. VASP gives the energies, forces and stresses, and our own optimiser moves the atoms and the cell, with the stress corrected for the finite cutoff.", "caveats": ["Spin–orbit coupling, which is left out, may narrow or close this gap. In our tests on 266 insulators with bismuth, pooled over methods from PBE and r²SCAN to hybrids and G₀W₀, it took 0.45 eV off the gap in the median, and up to 1.7.", "The real crystal has Pb and Bi partly mixed. This is an ordered model of it."]}, "values": {"volume_Å3_per_atom": 29.54, "density_g_per_cm3": 7.76, "formation_energy_eV_per_atom": -0.448, "band_gap_eV": 0.78, "least_direct_gap_eV": 0.78, "magnetic_order": "none"}, "structure": {"cell": {"a": 14.162, "b": 4.24, "c": 23.78, "beta": 96.79}, "sites": [["Pb", "2a", 0, 0, 0], ["Pb", "4i", 0.1459, 0, 0.5422], ["Pb", "4i", 0.2573, 0, 0.2858], ["Pb", "4i", 0.4778, 0, 0.1623], ["Bi", "4i", 0.257, 0, 0.9137], ["Bi", "4i", 0.4404, 0, 0.6233], ["Se", "2d", 0, 0.5, 0.5], ["Se", "4i", 0.0765, 0, 0.6515], ["Se", "4i", 0.1215, 0, 0.1171], ["Se", "4i", 0.1506, 0, 0.8074], ["Se", "4i", 0.2088, 0, 0.4083], ["Se", "4i", 0.3678, 0, 0.0403], ["Se", "4i", 0.3842, 0, 0.7315]], "relaxed_in": "SCAN", "starting_structure": "a calculated one from the Materials Project", "before_relaxation": {"space_group": "C2/m", "cell": {"a": 14.303, "b": 4.3, "c": 23.938, "beta": 97.31}, "sites": [["Pb", "2a", 0, 0, 0], ["Pb", "4i", 0.1465, 0, 0.542], ["Pb", "4i", 0.2673, 0, 0.2819], ["Pb", "4i", 0.4892, 0, 0.1632], ["Bi", "4i", 0.2515, 0, 0.9133], ["Bi", "4i", 0.4385, 0, 0.6227], ["Se", "2d", 0, 0.5, 0.5], ["Se", "4i", 0.0767, 0, 0.6525], ["Se", "4i", 0.1264, 0, 0.1182], ["Se", "4i", 0.1423, 0, 0.8068], ["Se", "4i", 0.2078, 0, 0.4104], ["Se", "4i", 0.3684, 0, 0.0399], ["Se", "4i", 0.3769, 0, 0.7303]]}}, "notes_on_the_results": {"notes": ["Relaxed Pb₇Bi₄Se₁₃: space group C2/m, 24 atoms in the primitive cell, 29.54 Å³ per atom, 7.76 g/cm³", "Neighbours: Pb1, Pb2 and Pb4 have 6 Se at 2.89 to 3.41 Å. Pb3 has 7 Se at 2.91 to 3.43 Å. Bi1 and Bi2 have 6 Se at 2.78 to 3.23 Å [BiSe₆ octahedron, uneven bonds, angles 84 to 95°]. Se1 has 4 Pb at 3.05 Å and 2 Bi at 3.14 Å. Se2 has 3 Pb (1 at 2.89 and 2 at 3.38 Å) and 2 Bi at 2.89 Å. Se3 has 2 Bi at 2.88 Å and 3 Pb (1 at 3.10 and 2 at 3.21 Å). Se4 has 1 Bi at 2.79 Å and 4 Pb (2 at 2.94 and 2 at 3.43 Å). Se5 has 2 Bi at 3.02 Å and 4 Pb (1 at 3.07, 2 at 3.09 and 1 at 3.41 Å). Se6 has 3 Bi (2 at 3.05 and 1 at 3.23 Å) and 3 Pb (2 at 3.06 and 1 at 3.13 Å). Se7 has 1 Bi at 2.78 Å and 3 Pb (2 at 2.91 and 1 at 3.01 Å).", "DFT ends in this structure both from the starting structure and from a learned potential's guess.", "Formation energy: −0.448 eV per atom, from fcc Pb (space group Fm-3m), rhombohedral Bi (space group R-3m) and trigonal Se (space group P3_121).", "Magnetism: no moments survive from a start with parallel spins.", "Band gap (SCAN): 0.78 eV, direct, at the zone-boundary point k = (1, 0, −0.5). Spin–orbit coupling, which is left out, may narrow or close this gap. In our tests on 266 insulators with bismuth, pooled over methods from PBE and r²SCAN to hybrids and G₀W₀, it took 0.45 eV off the gap in the median, and up to 1.7. Here k is in the reciprocal axes of the conventional cell."]}, "run_times": {"this_calculation": ["The learned potential PET-MAD, first guess at the structure, which DFT may not use (24 atoms): 15 s on 4 vCPUs (AMD EPYC).", "VASP, SCAN single point, 3 runs (24 atoms): from 5.2 min (12 k-points, spin-polarised, light settings) to 10 min (40 k-points) on 16 vCPUs, summing to 21 min.", "The learned potential PET-OMat, finite-difference Hessian to precondition DFT's relaxation, 2 runs (24 atoms): 15 s each on 4 vCPUs (AMD EPYC).", "VASP, SCAN relaxation, 2 runs (24 atoms): 13 min (12 k-points, 6 steps) and 19 min (20 k-points, 4 steps) on 16 vCPUs (Intel Xeon).", "VASP, SCAN single point with band energies (24 atoms, 40 k-points, bands at 148 k-points): 62 min on 16 vCPUs (Intel Xeon).", "Together these used 30 vCPU-hours."]}}